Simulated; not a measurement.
{"formula": "Sc4PSe2S", "space_group": "P2/m", "property": "surface energy and work function", "of": {"face": "(1 0 -1)", "terminations": ["Sc2PSe, with Sc at 2.57 Å beneath it as cut", "Sc, with SeS at 0.12 Å beneath it as cut"]}, "method": {"name": "r²SCAN on a slab", "program": "dft", "known_error": "In our r²SCAN tests, work functions were 0.2 eV too low on average and up to 0.7 (37 faces of 16 crystals), and five elements' mean surface energies within 21% of measurement; compounds' are untested."}, "notes": ["The surface stress is rough: in our test on one face of a metal, it went from 0.8 to 1.9 N/m with the mesh and the thickness.", "The slab's two sides differ, so its energy and stress are their means, and any pair of numbers is in the order of the terminations.", "The slab is bare and stoichiometric. A learned potential (PET-OMat) chose its cut and starting positions, from which r²SCAN relaxed it, with its middle held. A reconstruction may have been missed, and no other thickness was tried."], "values": {"mean_surface_energy_J_per_m2": 0.66, "work_function_eV": [3.26, 2.76], "mean_tensile_surface_stress_averaged_over_directions_N_per_m": 1.8, "outer_atoms_move_out_from_slab_middle_A": [{"Sc": -0.18, "Se": 0.12, "P": 0.09}, {"Sc": -0.3}]}, "structure": {"cell": {"a": 6.537, "b": 3.772, "c": 6.634, "beta": 109.18}, "sites": [["Sc", "2m", 0.2538, 0, 0.7759], ["Sc", "2n", 0.237, 0.5, 0.2243], ["P", "1a", 0, 0, 0], ["Se", "1f", 0, 0.5, 0.5], ["Se", "1g", 0.5, 0, 0.5], ["S", "1e", 0.5, 0.5, 0]], "relaxed_in": "r²SCAN", "starting_structure": "a calculated one from the Alexandria database", "slab": {"atoms": 24, "thickness_A": 16.1, "surface_cell": {"a": 3.77, "b": 7.63, "gamma": 90.0}}}, "ground_state": {"method": "r²SCAN", "program": "dft", "energy_above_hull_meV_per_atom": 16, "magnetic_order": "none"}, "notes_on_the_results": {"notes": ["The cut breaks 6.9 Sc–Sc (3.55 Å), 6.9 Sc–Se (2.76 to 2.81 Å), 3.5 Sc–P (2.57 Å) and 3.5 Sc–S (2.62 Å) bonds per nm², for the two new faces together."]}, "run_times": {"this_property": ["The learned potential PET-OMat, first guess at the structure, which DFT may not use (8 atoms): 12 s on 4 vCPUs (AMD EPYC).", "The learned potential PET-OMat, screening and relaxations of candidate slabs, 3 runs (at most 112 atoms): from 37 s (1 face) to 2.9 min (13 faces) on 16 vCPUs, summing to 4.2 min.", "r²SCAN relaxation in a fixed cell, 3 runs (cell with vacuum): from 27 s (24 atoms, 50 k-points, 5 steps) to 58 s (32 atoms, 25 k-points, 5 steps) on 16 vCPUs, summing to 2.2 min.", "r²SCAN single point, 6 runs: from 12 s (8 atoms, 1,560 k-points) to 1.7 min (32 atoms, 64 k-points, cell with vacuum) on 16 vCPUs, summing to 6.2 min.", "Together these used 3.4 vCPU-hours.", "These runs were for 3 cuts of its faces together."]}}